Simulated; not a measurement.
{"formula": "NaH3Se2O6", "space_group": "P2_1/c", "property": "the gap and the moments in a hybrid functional", "method": {"name": "a hybrid functional, starting from the crystal as relaxed in r²SCAN", "program": "dft", "settings": {"hybrid": "PBE0"}, "run_in": "PBE0", "as_run": ["The DFT code calculated the crystal as relaxed in r²SCAN, with no atom moved, in PBE0, which has 25% exact exchange at every range, with the rest of exchange and correlation from PBE."], "in_general": "Bands and any moments are made self-consistent in the hybrid from the ground state's magnetic order, with atoms held and without spin–orbit coupling. The less a crystal screens, the more exact exchange it needs. In our tests against 125 nonmagnetic solids' measured gaps, HSE06 was mostly nearer where PBE0 gave under 5 eV, which averaged 0.5 too wide. PBE0 was nearer above. Beyond 6.5 eV both fell short. The DFT code gives the levels and the moments, and our own scripts find the band edges among them.", "caveats": ["In the real crystal, each H lies in one of two places at random. Here a third of them lie midway between those places, and the rest in one of them."]}, "notes": ["The DFT code calculated the crystal as relaxed in r²SCAN, with no atom moved, in PBE0, which has 25% exact exchange at every range, with the rest of exchange and correlation from PBE."], "values": {"band_gap_by_PBE0_in_eV": 6.57}, "structure": {"cell": {"a": 5.804, "b": 4.853, "c": 11.564, "beta": 118.19}, "sites": [["Na", "2a", 0, 0, 0], ["H", "2b", 0.5, 0, 0], ["H", "4e", 0.2774, 0.0424, 0.6653], ["Se", "4e", 0.3274, 0.6195, 0.832], ["O", "4e", 0.1463, 0.7089, 0.1936], ["O", "4e", 0.332, 0.6741, 0.4531], ["O", "4e", 0.3519, 0.2099, 0.6415]], "relaxed_in": "r²SCAN", "starting_structure": "a calculated one from the Materials Cloud three-dimensional crystals database, as copied in the data set Massive Atomic Diversity"}, "notes_on_the_results": {"notes": ["Band gap (PBE0): 6.57 eV, indirect, from the zone-boundary point k = (0, 0.5, 0.5) to a point near k = (0.5, 0.2, 0). The least direct gap is 6.73 eV, at a point near k = (0.5, 0.24, 0). r²SCAN's own gap is 4.75 eV, and its least direct gap is 4.90 eV. Here k is in the reciprocal axes of the conventional cell."]}, "run_times": {"this_calculation": ["PBE0 single point with band energies (24 atoms, 16 k-points, bands at 6 k-points): 60 s on 16 vCPUs (Intel Xeon)."]}}